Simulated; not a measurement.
{"formula": "TaBTe", "space_group": "R-3m", "property": "relaxed structure and formation energy", "method": {"name": "r²SCAN+rVV10", "program": "dft", "known_error": "On layered crystals in our tests, it missed measured formation enthalpies by 0.08 eV per atom and volumes by 1.9% on average. Its competing phases and elements may have used any of our builds. Put on one zero, their energies agreed within 0.13 meV per atom in nine of ten, but about one magnetic run in fifty ended in another state."}, "notes": ["A learned potential took the relaxation's first steps, and DFT finished it. No distortion of lower symmetry was looked for, except any that an order of spins or orbitals brings, so the crystal may be unstable against one.", "The values with spin–orbit coupling rest on a further run, with no atom moved. All the others leave it out.", "The hull is built from a list of measured and predicted phases of these elements, in the same method. Most of those were relaxed by a learned potential and then loosely by DFT, which in a few left the potential's cell as it was.", "In our tests the cohesive energies of 22 transition metals missed by 0.4 eV per atom on average, and a compound carries its elements' errors in proportion.", "The states at the Fermi level are averaged over about 0.1 eV.", "The formation energy is relative to bcc Ta, α-rhombohedral B and trigonal Te.", "Our list of phases has no other structure of this formula, so none was compared."], "values": {"formation_energy_eV_per_atom": -0.547, "energy_above_hull_meV_per_atom": 70, "cohesive_energy_eV_per_atom": 6.26, "band_gap_eV": 0.0, "states_at_fermi_level_per_eV_per_atom": 0.15, "unenhanced_sommerfeld_coefficient_mJ_per_K2_per_mol_of_atoms": 0.36, "density_g_per_cm3": 10.47, "volume_Å3_per_atom": 16.88, "magnetic_order": "none", "formation_energy_with_spin_orbit_eV_per_atom": -0.541, "band_gap_with_spin_orbit_eV": 0.0, "states_at_fermi_level_with_spin_orbit_per_eV_per_atom": 0.15, "dimensions_of_bonding": 2, "is_polar": false, "nearest_neighbours_Å": {"B–B": 1.92, "Ta–B": 2.42, "Ta–Te": 2.79}, "neighbours": {"Ta": "6 B (3 at 2.42 and 3 at 2.44 Å), 3 Te at 2.79 Å and 7 Ta (1 at 2.99 and 6 at 3.32 Å)", "B": "3 B at 1.92 Å and 6 Ta (3 at 2.42 and 3 at 2.44 Å)", "Te": "3 Ta at 2.79 Å and 6 Te at 3.32 Å"}, "lowest_mixture_of_other_formulas": [{"formula": "Ta3B4", "space_group": "Immm", "share_of_atoms": 0.583, "formation_energy_eV_per_atom": -0.844, "structure_is_from": "the Materials Project"}, {"formula": "TaTe4", "space_group": "P4/ncc", "share_of_atoms": 0.417, "formation_energy_eV_per_atom": -0.297, "structure_is_from": "the Materials Project"}], "energy_above_that_mixture_meV_per_atom": 70}, "structure": {"cell": {"a": 3.322, "c": 31.792}, "sites": [["Ta", "6c", 0, 0, 0.0471], ["B", "6c", 0, 0, 0.3338], ["Te", "6c", 0, 0, 0.2224]], "relaxed_in": "r²SCAN+rVV10", "before_relaxation": {"source": "a calculated one from the Alexandria database", "space_group": "R-3m", "cell": {"a": 3.334, "c": 33.501}, "sites": [["Ta", "6c", 0, 0, 0.045], ["B", "6c", 0, 0, 0.3337], ["Te", "6c", 0, 0, 0.2269]]}}, "notes_on_the_results": {"notes": ["Through its 3 Te, Ta shares corners with 6 Ta (Ta–Te–Ta 73°). That count leaves out B.", "The strongest bonds, judged by their lengths, form layers, and the shortest contact between those is Te–Te at 4.03 Å.", "No lower state came from starting with parallel spins.", "Its electrons could fill whole bands, but these overlap the next by at least 1.00 eV."]}, "run_times": {"relaxation_and_ground_state": ["The learned potential PET-MAD, first guess at the structure, which DFT may not use (6 atoms): 14 s on 4 vCPUs (Intel Xeon).", "r²SCAN+rVV10 single point, 4 runs (6 atoms): from 8 s (100 k-points, spin-polarised) to 17 s (432 k-points, spin-polarised, light settings) on 4 vCPUs, summing to 44 s.", "r²SCAN+rVV10 relaxation, 2 runs (6 atoms, 6 steps): 5 s (432 k-points) and 11 s (1,024 k-points) on 16 vCPUs (AMD EPYC).", "r²SCAN+rVV10 single point with band energies (6 atoms, 432 k-points, bands at 208 k-points): 7 s on 16 vCPUs (AMD EPYC).", "r²SCAN+rVV10 single point with density of states (6 atoms, 196 k-points, 1,568-point k-mesh for the density of states): 12 s on 4 vCPUs (Intel Xeon).", "r²SCAN+rVV10+SOC single point with density of states (6 atoms, 196 k-points, 1,568-point k-mesh for the density of states): 11 s on 16 vCPUs (AMD EPYC).", "Together these used 14 vCPU-minutes."]}}